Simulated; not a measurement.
{"film": "amorphous In–Ga oxide (In:Ga = 3:1)", "defect": "one added H", "method": "Plane-wave PAW DFT in VASP 6.6.1, with the potentials In_d, Ga_d_GW, Zn, O and H, at 450 eV, in a periodic amorphous cell of about 72 metal atoms, made self-consistent at the one k-point (¼, ¼, ¼). Each run begins with a rough one in PBEsol, which in a charged cell gives a BRMIX warning, as it starts from neutral atoms. Every run is a single point at a structure that r²SCAN relaxed in our DFT code, in a cell that a learned potential had quenched. A defect's structure is a minimum from a search about one site. It needn't be the lowest there, nor its charge the stable one. The cell has one defect for about 100 O, and a uniform background cancels any charge. Its O are matched to the perfect film's by the least movement, which also names any vacant site, and a distance from the defect is from the nearest of that site and its H. r²SCAN and LAK are meta-GGAs, and HSE06 is a screened hybrid. A shift is a core electron's binding energy, as XPS sees it, less its element's mean in the perfect cell. An initial-state shift has no hole, and is that of the depth of r²SCAN's 1s level, for the metals too. A shift with the hole comes from the cost in total energy of taking an electron from one atom's O 1s, In 3d, Ga 2p or Zn 2p shell and out of the cell, while the valence electrons relax, without spin, and the atoms and the other core electrons are held. That cost less the 1s level's depth is set against its mean over eight O, or two atoms of that metal, drawn at random from the perfect cell, and the difference is added to the initial-state shift. A defect's cell is aligned with the perfect one on the levels of the half of the atoms that lie furthest from the defect. The atoms described are any hydroxyl's O, the nearest metal to any H on metal and, where electrons are trapped, the nearby metal or pair of metals whose spheres gain most s electrons in r²SCAN. Beside an H, those must also match the metals that hold the electrons in our DFT code. If that leaves no O or no metal, the most changed one is added, which is that within 4 Å whose 1s level the defect moves most, up or down. In, Ga and Zn count as bonded to O within 2.65, 2.35 and 2.5 Å, and to H within 2.45, 2.2 and 2.25, and H to O within 1.3.", "film's_making": "The film is modelled by 8 cubic, periodic and stoichiometric cells of 180 atoms, with no surface and no hydrogen of their own. A learned potential cooled each from a melt, at 10 K/ps from 1,900 to 700 K, at no pressure. r²SCAN relaxed the cells to zero pressure, though a cube keeps a shear stress of about 1 GPa, and aged them: it put a vacancy (neutral, and +2) or a proton at each O, or a hydride beside each metal atom, relaxed, undid that and relaxed again, and kept any form that was over 0.04 eV lower with no O–O or metal–metal bond. A wider search can still find lower ones. A sputtered or ALD film isn't made so, and its structure may differ.", "known_errors": "An initial-state shift can have the wrong sign beside a defect: in our first 450 or so defects, r²SCAN's hole added 0.4 to 1.0 eV at a hydroxyl, and took 0.3 to 1.0 eV from a metal with trapped electrons, 0.2 ± 0.1 from a hydride's metal and 0.1 ± 0.2 from an O beside a vacancy. Beside a charged defect that was alone, with no free carriers, the shifts would be roughly 0.2 eV higher for each positive charge and lower for each negative one, which can be 100% of them, and that isn't added. The few drawn atoms leave the zero of the shifts with a hole unsure by about 0.04 eV, or 8% of a shift of 0.5 eV. In five defects' cells, a cutoff of 600 eV or four k-points moved r²SCAN's shifts by at most 0.01 eV, or 2% of their mean size. Between gases, such shifts were within about 5% of those of PySCF with all electrons, though each metal had only two or three gases. No larger cell was tried, and no second code has repeated a film.", "lab_check": "Against hydroxyls' measured O 1s shifts in eight crystalline hydroxides and oxyhydroxides, r²SCAN's were 14% (0.16 eV) off on average, mostly too small, which passes our bar of 25%. LAK's and HSE06's were 12% off. In amorphous InGaZnO₄, ZnGa₂O₄ and ZnAl₂O₄, seven separations of O 1s from a metal's line, less the same in that metal's own oxide, were 92% (0.23 eV) off in r²SCAN, which misses that bar, though the sources themselves scatter by 0.1 to 0.3 eV. The shifts of metal–metal bonds in GaSe and InSe had the right sign and were 33% too small, but are too few for a test. No shift at a vacancy or a hydride was checked.", "series": "XPS shifts: added H atoms in amorphous In–Ga oxide (In:Ga = 3:1)", "cell": {"name": "cell 2, site 136", "atoms_with_no_defect": "In54 Ga18 O108", "side_Å": 13.36, "film's_density_g/cm³": 6.51}, "charge": "+1", "hydrogen_is": "a hydroxyl", "atoms_within_4_Å_of_the_defect_or_described_below,_by_their_numbers_in_this_cell,_xyz_in_Å": "H 180: 0.00 0.00 0.00; O 137: 0.49 -0.47 0.73; O 77: -1.08 0.79 -1.20; O 108: 0.92 -1.31 -1.89; O 171: -2.15 -1.49 0.55; In 5: -0.38 -2.41 1.25; In 12: 2.34 -1.44 -0.30; In 24: -2.73 0.48 0.17; O 136: 1.64 2.04 -1.10; In 22: 0.78 0.16 2.90; In 31: -0.91 -0.53 -2.84; O 129: 1.18 2.14 2.01; In 9: -0.30 2.88 -1.40; Ga 58: -0.73 2.78 1.86; O 134: 2.04 -1.54 2.39; O 118: 1.36 -3.24 0.11; In 51: 2.81 2.13 0.64; O 141: 3.60 0.13 -0.05; O 83: -2.46 2.40 1.11; O 116: -0.95 1.39 3.22; O 101: -0.77 -1.39 3.46; In 35: 0.39 -3.40 -1.91; O 167: -0.27 3.90 0.44", "about_this_form": ["The film doesn't go back once this defect is undone, so its changes include a lasting rearrangement."], "atoms": [{"line": "O 1s of atom 137", "is": "a hydroxyl's O", "neighbours_(and_how_many_O_each_metal_has)": "In at 2.19 Å (6 O), In at 2.29 Å (6 O), In at 2.33 Å (6 O); H at 0.992 Å", "from_the_defect_Å": 0.99, "in_the_perfect_film": "In at 2.06 Å (5 O), In at 2.16 Å (6 O), In at 2.19 Å (6 O), In at 2.32 Å (6 O)", "moved_from_there_Å": 0.85, "initial-state_shift_in_r²SCAN_eV": 0.56, "of_which_the_change_from_the_perfect_film_eV": 0.58, "shift_with_the_hole_eV": {"r²SCAN": 1.02, "LAK": 1.13, "HSE06": 1.03}}, {"line": "In 3d of atom 5", "is": "the most changed metal within 4 Å", "neighbours": "O at 2.08, 2.11, 2.19, 2.23, 2.46 and 2.48 Å; nearest metal Ga at 3.17 Å", "from_the_defect_Å": 2.74, "in_the_perfect_film": "O at 2.10, 2.13, 2.19, 2.24, 2.29 and 2.60 Å; nearest metal In at 3.16 Å", "moved_from_there_Å": 0.25, "initial-state_shift_in_r²SCAN_eV": 0.58, "of_which_the_change_from_the_perfect_film_eV": 0.39, "shift_with_the_hole_eV": {"r²SCAN": 0.49, "LAK": 0.53, "HSE06": 0.51}}], "other_atoms_within_4_Å": {"columns": "the atom (and its neighbours), its distance from the defect in Å, its initial-state shift in r²SCAN, and the change in that from the perfect film, in eV", "rows": ["O 77 (In3, was In4) 1.80 -0.17 -0.21", "O 108 (In4) 2.47 -0.10 -0.28", "O 171 (In2Ga) 2.67 0.10 0.34", "In 12 (6 O, was 5 O) 2.76 0.30 0.36", "In 24 (5 O, was 6 O) 2.77 0.31 0.08", "O 136 (In2Ga, was In3Ga) 2.84 -0.18 -0.77", "In 22 (6 O) 3.01 -0.18 0.23", "In 31 (5 O) 3.03 0.00 -0.09", "O 129 (In3Ga) 3.17 -0.06 0.18", "In 9 (6 O) 3.21 -0.09 -0.36", "Ga 58 (5 O) 3.43 0.03 0.04", "O 134 (In3, was In4) 3.50 -0.20 0.08", "O 118 (In4, was In3) 3.51 0.55 0.95", "In 51 (6 O) 3.58 -0.03 0.35", "O 141 (In4, was In3) 3.60 0.16 0.56", "O 83 (In3Ga, was In2Ga) 3.61 0.31 0.09", "O 116 (In3Ga) 3.63 0.15 0.28", "O 101 (In4) 3.80 0.05 0.27", "In 35 (6 O) 3.91 -0.06 0.18", "O 167 (InGa2) 3.94 -0.38 -0.25"]}, "initial-state_shifts_in_r²SCAN_of_the_cell's_107_O_other_than_a_hydroxyl's": {"mean_change_from_the_perfect_film_of_the_12_within_4_Å_eV": 0.1, "greatest_eV": {"here": 0.59, "at_the_same_sites_in_the_perfect_film": 0.83}, "number_over_+0.8_eV": {"here": 0, "at_the_same_sites_in_the_perfect_film": 1}}, "rough_addition_to_the_shifts_beside_the_defect_if_it_were_alone,_with_no_background_or_free_carriers,_as_a_point_charge_in_the_film's_calculated_static_permittivity_eV": 0.17, "mean_seconds_for_one_hole_on_16_vCPUs,_with_the_last_two_starting_from_r²SCAN's_orbitals": {"the start in PBEsol": 269, "r²SCAN": 368, "LAK": 562, "HSE06": 2264}, "run_times": ["r²SCAN ground state, with core levels and field gradients, in VASP, 2 runs (180 to 181 atoms): 613 to 739 s each on 16 vCPUs (AMD EPYC, Intel Xeon).", "single points with a core hole in r²SCAN, then LAK, then HSE06, in VASP, 2 runs (181 atoms): 3,364 to 3,565 s each on 16 vCPUs (Intel Xeon).", "LAK ground state, with core levels and field gradients, in VASP (181 atoms): 1,288 s on 16 vCPUs (Intel Xeon).", "HSE06 ground state, with core levels and field gradients, in VASP (181 atoms): 2,593 s on 16 vCPUs (Intel Xeon)."]}